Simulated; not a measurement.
{"material": "amorphous SiO₂/largely crystalline HfO₂ with an oxide layer of 75% Nb and 25% Mg", "family": "dipole layers between amorphous silica and largely crystalline hafnia", "design": {"dopant": "Mg", "codopant": "Nb", "share": 75}, "added_cations_1e14_per_cm2": {"Mg": 1.81, "Nb": 5.44}, "method": "Learned potentials made this structure. NEP89 quenched the two films, and PET-MAD relaxed them, and then, with every mass set to 25 u, melted the middle of the stack at 5000 K, held it at 3200 K for 4.5 ps, cooled it to 1400 K in 9 ps and then to 100 K, and relaxed it. r²SCAN at 500 eV (PAW, Γ point, dipole correction) then relaxed it for up to 12 steps, towards 0.12 eV/Å. Atoms tagged 0 stayed where the potentials put them, and those tagged 2 moved as one body. The undoped stacks' and crystalline oxides' values were calculated beforehand in the DFT code, with the same PAW files. A threshold shift is the vacuum step of a blank, which is the same stack with a layer of HfO₂, less this stack's.", "check_against_measurements": "This method missed its check: for six elements, differences between mean shifts were 0.32 V off, where 0.25 was allowed and predicting no change gives 0.44. That supports a large change's direction, and not its size. The other quantities are unchecked. No measured shift was compared for Nb.", "limits": "There is no silicon channel, gate metal or fixed charge, and the layer was put at the interface by hand. The potentials have no explicit long-range electrostatics. PET-MAD's energies favour large dipoles more than r²SCAN's do, so it probably exaggerates differences between layers. The slab's free faces can set its gap. The melt's height is fixed by an assumed volume for each oxide, which the added thickness mostly repeats.", "note": "This is one small glass. Its step scatters from glass to glass by 0.6 to 1.2 V, depending on the layer, so only the mean of many is a prediction. A state's shares are as the DFT code divides it among the atoms, and another division would give other shares.", "zero_of_the_shifts": "The blank only adds HfO₂ to HfO₂, which should shift nothing, yet its vacuum step lies 0.26 ± 0.05 V from that of the stack with no layer, for an unknown cause. So the zero of these shifts is unsure by about that much, and those from the blank were mostly more negative than the measured ones. This layer's mean shift is negative from the blank and positive from the stack with no layer, so the calculation doesn't show which way it moves a threshold.", "threshold_shift_of_all_cells_V": {"mean": -0.23, "standard_error": 0.07, "cells": 128, "mean_from_the_stack_with_no_layer": 0.035}, "r2SCAN": {"vacuum_step_hafnia_less_silica_eV": -1.764, "slab_gap_eV": 2.824, "highest_filled_state_shares": {"Si": 0.04, "O": 0.94, "Hf": 0.0, "Mg": 0.02, "Nb": 0.01}, "lowest_empty_state_shares": {"Si": 0.02, "O": 0.31, "Hf": 0.0, "Mg": 0.0, "Nb": 0.67}, "threshold_shift_V": -0.101, "largest_force_left_eV_per_angstrom": 0.162, "dopants": {"Mg": {"effective_coordination_number": 3.75, "oxygen_bond_angstrom": 1.996, "share_of_its_oxygens_on_Si": 0.25, "share_of_its_oxygens_on_Hf": 0.25}, "Nb": {"effective_coordination_number": 4.32, "oxygen_bond_angstrom": 1.898, "share_of_its_oxygens_on_Si": 0.38, "share_of_its_oxygens_on_Hf": 0.33}}, "Si_O_Si_bridges": 42, "oxygens_on_one_Si": 12, "O_O_bonds": 0}, "structure_from_the_learned_potentials": {"cell_angstrom": [10.5, 10.5, 29.0], "elements": "Si O O O O Si O Si O O O O O O O O Si O O O O Si Si O Si Si Si Si O O O O O O O O O Si O O O Si Si O O O Si O Si Si Si Si O O Si O O O O O O O Si Si O O Si Si O Si O O O O O O O Hf O O O O O O Hf Hf Hf Hf Hf Hf Hf O O Hf Hf Hf Hf Hf Hf Hf Hf Hf Hf O O O O O Hf O O O Hf O O Hf O O O O O O O O O O O O O Hf O O Hf O O O O O Hf O O O O O O Mg O O O Nb O Mg Nb O O O O Nb O O Nb O O Nb O O O O Nb", "tags": "0000011001100101111111111000100010000001101111100111010010010100111111102211121211121211122221211111122122122111212211122212221222112222111221121111111111111111111111111", "positions_angstrom": [[9.438, 1.567, 7.157], [3.667, 6.087, 7.317], [10.252, 8.343, 5.537], [7.912, 2.169, 7.31], [0.241, 3.894, 8.439], [9.758, 9.228, 11.548], [5.235, 3.649, 13.172], [0.986, 3.529, 7.065], [6.335, 0.138, 7.072], [7.69, 6.386, 14.946], [6.3, 10.462, 10.869], [3.45, 8.221, 8.84], [4.907, 9.695, 5.18], [1.196, 2.098, 10.599], [9.073, 8.654, 8.036], [8.521, 4.167, 9.967], [7.442, 4.177, 11.19], [2.485, 3.659, 12.214], [0.492, 4.734, 10.78], [0.722, 9.275, 15.275], [0.393, 9.104, 12.691], [6.895, 8.945, 11.12], [3.907, 2.883, 12.61], [0.288, 5.823, 18.2], [9.929, 4.81, 9.489], [6.342, 1.71, 7.427], [2.511, 9.424, 8.25], [1.383, 8.343, 5.74], [8.223, 9.127, 12.095], [2.467, 2.821, 7.188], [5.47, 8.047, 7.12], [5.261, 2.635, 6.611], [3.721, 6.224, 11.459], [9.355, 0.16, 6.377], [1.267, 4.969, 6.391], [10.402, 2.577, 6.301], [9.43, 6.233, 8.777], [3.481, 10.419, 5.592], [10.253, 1.352, 8.551], [1.763, 10.308, 9.378], [5.33, 6.549, 9.309], [2.72, 5.62, 6.07], [2.286, 1.713, 14.927], [5.787, 7.879, 11.616], [5.86, 1.805, 9.015], [5.491, 9.203, 16.738], [0.938, 3.349, 11.593], [7.583, 8.795, 5.792], [6.082, 9.27, 6.256], [5.898, 1.547, 10.626], [0.644, 10.122, 13.899], [8.989, 7.704, 9.295], [2.229, 6.995, 5.306], [9.991, 0.133, 10.795], [9.071, 9.065, 6.448], [2.196, 9.582, 5.022], [9.117, 2.17, 16.328], [1.453, 8.596, 7.346], [3.56, 4.339, 5.404], [7.526, 8.141, 9.839], [3.37, 10.364, 7.232], [10.039, 8.031, 10.493], [4.518, 7.212, 8.129], [3.714, 2.834, 6.091], [6.965, 2.617, 11.256], [6.215, 5.196, 11.12], [6.841, 5.741, 16.196], [5.184, 6.465, 10.942], [10.341, 3.072, 12.716], [0.573, 0.83, 9.817], [1.976, 0.504, 13.85], [3.457, 1.497, 5.161], [0.29, 9.788, 21.952], [3.794, 2.014, 22.16], [1.023, 2.728, 14.977], [7.755, 2.738, 14.048], [7.322, 8.329, 18.475], [7.293, 0.541, 23.541], [5.587, 3.432, 20.357], [7.289, 9.787, 21.954], [3.98, 0.886, 18.419], [7.358, 3.199, 18.445], [2.108, 3.382, 20.219], [5.541, 6.948, 23.972], [7.31, 4.671, 19.823], [3.792, 0.54, 23.539], [9.034, 2.002, 18.473], [7.286, 9.886, 19.856], [1.993, 7.281, 18.67], [2.041, 8.379, 22.436], [9.042, 3.132, 22.456], [9.04, 4.506, 23.925], [2.043, 1.691, 23.976], [9.036, 7.154, 18.581], [5.542, 8.378, 22.436], [0.215, 9.974, 19.83], [2.378, 2.163, 18.27], [5.617, 2.075, 18.708], [5.366, 7.559, 18.374], [3.841, 4.784, 19.867], [3.75, 10.034, 19.859], [7.291, 5.798, 23.551], [3.791, 5.798, 23.55], [5.468, 8.651, 20.235], [9.041, 6.947, 23.971], [5.54, 9.752, 23.903], [9.064, 8.568, 20.284], [2.039, 4.506, 23.925], [5.543, 3.13, 22.457], [3.619, 8.611, 18.45], [3.718, 6.135, 18.32], [10.17, 0.28, 17.865], [0.291, 5.797, 23.549], [8.992, 5.796, 20.04], [3.79, 4.538, 21.971], [0.292, 0.541, 23.539], [8.986, 0.643, 20.035], [2.432, 4.316, 16.657], [5.396, 6.501, 16.467], [0.29, 4.539, 21.97], [5.541, 4.506, 23.925], [7.292, 4.54, 21.97], [1.954, 8.678, 20.319], [0.292, 2.016, 22.161], [9.044, 9.751, 23.904], [2.04, 6.947, 23.97], [9.686, 4.485, 15.2], [3.792, 7.262, 22.154], [0.29, 7.261, 22.153], [9.042, 8.377, 22.436], [0.229, 6.328, 13.324], [9.152, 3.299, 20.252], [2.043, 3.13, 22.456], [9.042, 1.69, 23.978], [7.291, 7.261, 22.153], [7.294, 2.016, 22.162], [5.671, 0.652, 20.173], [5.69, 1.906, 16.54], [0.353, 4.564, 19.847], [5.544, 1.69, 23.978], [2.043, 9.753, 23.905], [5.723, 5.937, 19.706], [0.354, 3.092, 18.246], [3.787, 9.786, 21.951], [3.643, 2.269, 14.164], [0.498, 4.404, 16.677], [9.346, 7.587, 16.576], [4.449, 1.907, 11.404], [2.464, 1.319, 16.45], [3.356, 5.831, 16.134], [3.208, 5.779, 14.348], [2.288, 5.934, 12.65], [9.899, 9.319, 16.57], [2.146, 7.127, 16.563], [4.017, 3.386, 18.42], [7.62, 5.783, 17.66], [6.317, 4.267, 15.744], [9.159, 5.651, 13.877], [1.838, 0.683, 19.627], [7.234, 0.63, 18.101], [9.613, 2.423, 14.571], [2.014, 5.887, 20.134], [8.272, 9.925, 15.887], [6.496, 0.073, 16.232], [6.12, 0.732, 14.471], [9.873, 0.622, 14.024], [8.289, 4.842, 12.446], [0.26, 8.483, 18.368], [6.014, 2.696, 14.682]]}, "structure_after_r2SCAN": {"cell_angstrom": [10.5, 10.5, 29.0], "elements": "Si O O O O Si O Si O O O O O O O O Si O O O O Si Si O Si Si Si Si O O O O O O O O O Si O O O Si Si O O O Si O Si Si Si Si O O Si O O O O O O O Si Si O O Si Si O Si O O O O O O O Hf O O O O O O Hf Hf Hf Hf Hf Hf Hf O O Hf Hf Hf Hf Hf Hf Hf Hf Hf Hf O O O O O Hf O O O Hf O O Hf O O O O O O O O O O O O O Hf O O Hf O O O O O Hf O O O O O O Mg O O O Nb O Mg Nb O O O O Nb O O Nb O O Nb O O O O Nb", "tags": "0000011001100101111111111000100010000001101111100111010010010100111111102211121211121211122221211111122122122111212211122212221222112222111221121111111111111111111111111", "positions_angstrom": [[9.438, 1.567, 7.157], [3.667, 6.087, 7.317], [10.252, 8.343, 5.537], [7.912, 2.169, 7.31], [0.241, 3.894, 8.439], [9.81, 9.156, 11.522], [5.418, 3.413, 13.263], [0.986, 3.529, 7.065], [6.335, 0.138, 7.072], [8.128, 5.708, 14.99], [6.358, 10.383, 10.861], [3.45, 8.221, 8.84], [4.907, 9.695, 5.18], [1.172, 2.061, 10.684], [9.073, 8.654, 8.036], [8.541, 4.118, 9.902], [7.492, 4.109, 11.152], [2.624, 3.54, 12.292], [0.525, 4.673, 10.787], [1.047, 8.782, 15.099], [0.517, 8.868, 12.565], [6.945, 8.867, 11.143], [4.057, 2.718, 12.658], [0.817, 5.136, 18.22], [9.944, 4.804, 9.491], [6.342, 1.71, 7.427], [2.511, 9.424, 8.25], [1.383, 8.343, 5.74], [8.288, 9.058, 12.096], [2.467, 2.821, 7.188], [5.47, 8.047, 7.12], [5.261, 2.635, 6.611], [3.761, 6.155, 11.39], [9.355, 0.16, 6.377], [1.267, 4.969, 6.391], [10.402, 2.577, 6.301], [9.43, 6.233, 8.777], [3.481, 10.419, 5.592], [10.253, 1.352, 8.551], [1.769, 10.322, 9.375], [5.365, 6.546, 9.287], [2.72, 5.62, 6.07], [2.593, 1.241, 14.913], [5.857, 7.778, 11.643], [5.891, 1.772, 9.018], [5.928, 8.97, 16.224], [1.045, 3.348, 11.643], [7.583, 8.795, 5.792], [6.082, 9.27, 6.256], [5.988, 1.469, 10.612], [0.878, 9.771, 13.826], [8.998, 7.691, 9.275], [2.229, 6.995, 5.306], [10.02, 0.095, 10.822], [9.071, 9.065, 6.448], [2.196, 9.582, 5.022], [9.308, 1.482, 16.368], [1.453, 8.596, 7.346], [3.56, 4.339, 5.404], [7.543, 8.088, 9.841], [3.37, 10.364, 7.232], [10.078, 8.007, 10.429], [4.518, 7.212, 8.129], [3.714, 2.834, 6.091], [7.071, 2.522, 11.248], [6.217, 5.076, 11.076], [7.192, 5.263, 16.222], [5.237, 6.393, 10.914], [10.506, 3.201, 12.892], [0.567, 0.823, 9.828], [2.253, 0.089, 13.798], [3.457, 1.497, 5.161], [0.78, 8.972, 21.956], [4.284, 1.198, 22.164], [1.299, 2.214, 15.065], [8.114, 2.786, 14.172], [7.777, 7.672, 18.452], [7.783, -0.275, 23.545], [6.025, 2.609, 20.331], [7.778, 8.971, 21.958], [4.42, 0.103, 18.377], [7.815, 2.493, 18.46], [2.548, 2.563, 20.236], [6.03, 6.132, 23.976], [7.786, 3.883, 19.871], [4.282, -0.276, 23.544], [9.485, 1.268, 18.487], [7.75, 9.174, 19.841], [2.516, 6.538, 18.692], [2.531, 7.563, 22.441], [9.531, 2.316, 22.46], [9.529, 3.69, 23.93], [2.532, 0.875, 23.98], [9.518, 6.445, 18.574], [6.031, 7.562, 22.44], [0.687, 9.203, 19.849], [2.781, 1.323, 18.341], [6.036, 1.337, 18.632], [5.934, 6.661, 18.582], [4.276, 3.972, 19.864], [4.265, 9.256, 19.856], [7.78, 4.982, 23.555], [4.28, 4.982, 23.554], [6.009, 7.861, 20.31], [9.53, 6.131, 23.976], [6.029, 8.936, 23.908], [9.55, 7.782, 20.276], [2.529, 3.69, 23.929], [6.032, 2.314, 22.461], [4.26, 7.832, 18.477], [4.234, 5.352, 18.328], [10.714, -0.388, 17.876], [0.78, 4.981, 23.554], [9.465, 5.014, 19.984], [4.279, 3.722, 21.975], [0.782, -0.275, 23.544], [9.454, -0.126, 20.03], [3.048, 3.927, 16.3], [5.883, 6.234, 16.488], [0.78, 3.723, 21.974], [6.03, 3.69, 23.929], [7.781, 3.724, 21.974], [2.472, 7.878, 20.316], [0.781, 1.2, 22.165], [9.534, 8.935, 23.909], [2.53, 6.131, 23.974], [10.118, 3.973, 15.394], [4.281, 6.446, 22.159], [0.78, 6.445, 22.157], [9.531, 7.561, 22.441], [0.49, 5.919, 13.416], [9.628, 2.517, 20.258], [2.533, 2.314, 22.46], [9.532, 0.874, 23.982], [7.78, 6.445, 22.158], [7.783, 1.2, 22.166], [6.118, -0.125, 20.122], [6.158, 1.427, 16.483], [0.825, 3.816, 19.834], [6.034, 0.874, 23.983], [2.532, 8.937, 23.909], [6.16, 5.121, 19.901], [0.835, 2.409, 18.2], [4.276, 8.97, 21.956], [3.855, 1.916, 14.115], [1.14, 3.822, 16.611], [9.85, 6.892, 16.597], [4.551, 1.817, 11.391], [2.863, 0.788, 16.409], [3.905, 5.506, 16.001], [3.68, 5.746, 14.25], [2.493, 5.857, 12.735], [10.423, 8.622, 16.564], [2.631, 6.668, 16.642], [4.358, 2.611, 18.388], [7.89, 5.198, 17.74], [6.375, 3.897, 15.872], [9.535, 4.961, 13.826], [2.347, -0.138, 19.714], [7.68, -0.039, 18.069], [9.857, 2.054, 14.74], [2.5, 5.08, 20.143], [8.849, 9.28, 15.877], [7.102, -0.318, 16.014], [6.739, 0.552, 14.282], [10.168, 0.352, 13.949], [8.381, 4.776, 12.348], [0.76, 7.772, 18.385], [6.323, 2.387, 14.67]]}, "run_times": ["melt and quench of 2 cells with the learned potential PET-MAD, 64 runs (169 atoms): 3,470 to 7,090 s each on 4 vCPUs (AMD EPYC, Intel Xeon).", "r²SCAN relaxation, 128 runs (169 atoms): 114 to 1,054 s each on 16 vCPUs (AMD EPYC, Intel Xeon).", "HSE06 single point, 4 runs (169 atoms): 475 to 845 s each on 16 vCPUs (AMD EPYC, Intel Xeon)."]}